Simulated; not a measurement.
{"formula": "Ni2Si(P2O7)2", "space_group": "C2/c", "property": "orbital make-up of the electronic states", "method": {"name": "r²SCAN+U (U = 2.4 eV on Ni), with Löwdin's projections of the states", "program": "our DFT code", "known_error": "In our tests on eleven compounds of Cr to Ni, VASP's U, which acts on other orbitals than our DFT code's, gave the d states 1 to 9 points more of the valence edge, in one made the lowest empty state another band's, and moved the d states' centre up by up to 0.4 eV and the anion's p down by up to 0.6 in the five where those were compared, while another choice of orbitals often changes a share by 10 to 60% of itself."}, "notes": ["Our DFT code projects the states on free atoms' orbitals, made orthogonal by Löwdin's method, and our own script averages over energy, so counts and shares are approximate.", "A shell's centre is the mean energy of the middle 80% of its filled states, over all its element's atoms, and its marks are the means around their 10% and 90% points. Its count includes its share of the bonds, so a formally empty shell has one too.", "Energies are from the valence-band top, and states are counted down to −12 eV. A shell may have gaps between its marks, so its centre is a mean and needn't be a level. Weight in a distant band can pull a mark far out, and the centre too.", "The U lowers the filled states of the shell that it acts on and raises the empty ones, so these figures depend on its size.", "The shares of the highest filled and the lowest empty state are means over any states that are degenerate with them. Those within 0.3 eV can differ, since a flatter band nearby can outweigh that state.", "The rest of the states lies in shells that aren't named, such as most elements' outer s, or in no orbital, as between the atoms. Most metals' empty p shells aren't projected on, so their neighbours' counts and shares take in part of that weight.", "The remaining notes are on the crystal's structure and ground state.", "In our tests on oxides of divalent Mn or Ni, the gap in r²SCAN with a U was mostly too narrow, by up to 1.8 eV.", "r²SCAN+U can choose the wrong magnetic order, or give one to a crystal that really has none."], "caution": "Some of these results are doubtful; see the notes after them.", "values": {"filled_shells": {"Ni 3d": {"electrons_per_atom": 8.2, "centre_eV": -2.08, "lower_mark_eV": -4.8, "upper_mark_eV": -0.4}, "Si 3p": {"electrons_per_atom": 0.9, "centre_eV": -6.99, "lower_mark_eV": -10.2, "upper_mark_eV": -3.4}, "P 3p": {"electrons_per_atom": 1.1, "centre_eV": -6.05, "lower_mark_eV": -10.0, "upper_mark_eV": -2.2}, "O 2p": {"electrons_per_atom": 5.1, "centre_eV": -3.52, "lower_mark_eV": -8.0, "upper_mark_eV": -0.8}}, "shares_within_0.3_eV_of_the_valence_band_top_percent": {"O 2p": 64, "Ni 3d": 32, "P 3p": 1, "the rest": 2}, "shares_within_0.3_eV_of_the_conduction_band_bottom_percent": {"Ni 3d": 89, "O 2p": 6, "P 3p": 1, "the rest": 3}, "shares_of_the_highest_filled_state_percent": {"O 2p": 73, "Ni 3d": 23, "P 3p": 1, "the rest": 3}, "shares_of_the_lowest_empty_state_percent": {"Ni 3d": 91, "O 2p": 5, "P 3p": 1, "the rest": 4}}, "structure": {"cell": {"a": 16.93, "b": 4.91, "c": 12.22, "beta": 103.63}, "sites": [["Ni", "8f", 0.2476, 0.1498, 0.129], ["Si", "4e", 0, 0.8385, 0.25], ["P", "8f", 0.1267, 0.3683, 0.6365], ["P", "8f", 0.1365, 0.1663, 0.4158], ["O", "8f", 0.0456, 0.353, 0.6776], ["O", "8f", 0.0642, 0.0299, 0.3318], ["O", "8f", 0.0955, 0.2172, 0.5186], ["O", "8f", 0.1442, 0.3404, 0.1201], ["O", "8f", 0.1544, 0.4305, 0.3678], ["O", "8f", 0.1946, 0.1968, 0.7073], ["O", "8f", 0.2056, 0.0318, 0.9553]], "relaxed_in": "r²SCAN+U (U = 2.4 eV on Ni)", "starting_structure": "a measured one from the Crystallography Open Database"}, "ground_state": {"method": "r²SCAN+U", "program": "our DFT code", "energy_above_hull_meV_per_atom": 0, "magnetic_order": "antiferromagnetic"}, "notes_on_the_results": {"notes": ["What a shell has below the lowest energy that is counted, as in the 2s bands of N, O and F, is left out, so its count can be short. That limit may run through a band here, so the marks and centres of Si 3p and P 3p may depend on it."]}, "run_times": {"this_property": ["Our DFT code, r²SCAN+U single point with density of states (42 atoms, 108 k-points, 720-point k-mesh for the density of states, spin-polarised): 9.6 min on 16 vCPUs (AMD EPYC)."]}}